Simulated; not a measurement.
{"formula": "Na2SnTeO6", "space_group": "P2_1/c", "property": "infrared spectrum", "method": {"name": "r²SCAN, from the harmonic vibrations at Γ and the Born charges", "program": "dft", "known_error": "In our tests of r²SCAN on 200 measured infrared and Raman lines of 41 crystals, half of the frequencies were within 1.6% and nine in ten within 7%, soft ones worst, but no intensity was compared with a measurement."}, "notes": ["By symmetry, the optical modes are 12Ag + 12Bg, seen in Raman spectra alone; and 17Au + 16Bu, seen in infrared spectra alone.", "Only a few kinds of bond are examined in naming a mode's motion, so it may also stretch others.", "The lines are at their harmonic, transverse frequencies. Stability away from Γ wasn't calculated. Intensities are areas, averaged over directions and for a mole of the formula as it's written. A relative one has the largest as 100, and is null where symmetry forbids the line. Brackets give the direction of the field that is absorbed. Only the main shares of the kinetic energy are given.", "The values leave out spin–orbit coupling.", "The remaining notes are on the crystal's structure and ground state.", "A real form can lie above another if it is made at high pressure or temperature. DFT can also misrank two forms, as r²SCAN puts rutile above anatase, and hcp Co above bcc.", "The gap of an oxide of Zn, Cd, In or tetravalent Sn in r²SCAN is often half the real one."], "caution": "Some of these results are doubtful; see the notes after them.", "structure": {"cell": {"a": 5.405, "b": 5.483, "c": 9.41, "beta": 125.07}, "sites": [["Na", "4e", 0.2406, 0.0409, 0.7498], ["Sn", "2a", 0, 0, 0], ["Te", "2d", 0.5, 0, 0.5], ["O", "4e", 0.1664, 0.1966, 0.4547], ["O", "4e", 0.2601, 0.7131, 0.4526], ["O", "4e", 0.3487, 0.0251, 0.2589]], "relaxed_in": "r²SCAN", "starting_structure": "a measured one from the Crystallography Open Database"}, "values": {"infrared_active_lines": 33, "strongest_line_cm-1": 688, "its_intensity_km_per_mol": 1244, "total_intensity_km_per_mol": 6912, "highest_polar_longitudinal_frequency_cm-1": 814, "lines": [{"frequency_cm-1": 107, "symmetry": "Au (∥ b)", "relative_intensity": 0, "raman_active": false, "kinetic_energy": "Te 37%, Sn 33%, O 24%"}, {"frequency_cm-1": 108, "symmetry": "Bu (⊥ b)", "relative_intensity": 3, "raman_active": false, "kinetic_energy": "Te 36%, Sn 35%, O 26%"}, {"frequency_cm-1": 141, "symmetry": "Ag", "relative_intensity": null, "raman_active": true, "kinetic_energy": "O 84%, Na 16%"}, {"frequency_cm-1": 147, "symmetry": "Au (∥ b)", "relative_intensity": 0, "raman_active": false, "kinetic_energy": "Sn 53%, Te 37%"}, {"frequency_cm-1": 155, "symmetry": "Bu (⊥ b)", "relative_intensity": 3, "raman_active": false, "kinetic_energy": "Na 58%, Sn 23%"}, {"frequency_cm-1": 161, "symmetry": "Au (∥ b)", "relative_intensity": 5, "raman_active": false, "kinetic_energy": "Na 49%, Sn 27%"}, {"frequency_cm-1": 168, "symmetry": "Bg", "relative_intensity": null, "raman_active": true, "kinetic_energy": "O 82%, Na 18%"}, {"frequency_cm-1": 175, "symmetry": "Bg", "relative_intensity": null, "raman_active": true, "kinetic_energy": "O 98%"}, {"frequency_cm-1": 177, "symmetry": "Ag", "relative_intensity": null, "raman_active": true, "kinetic_energy": "Na 83%, O 17%"}, {"frequency_cm-1": 182, "symmetry": "Bu (⊥ b)", "relative_intensity": 12, "raman_active": false, "kinetic_energy": "Na 66%, O 18%"}, {"frequency_cm-1": 183, "symmetry": "Ag", "relative_intensity": null, "raman_active": true, "kinetic_energy": "Na 70%, O 30%"}, {"frequency_cm-1": 184, "symmetry": "Au (∥ b)", "relative_intensity": 0, "raman_active": false, "kinetic_energy": "Na 89%"}, {"frequency_cm-1": 196, "symmetry": "Bg", "relative_intensity": null, "raman_active": true, "kinetic_energy": "Na 78%, O 22%"}, {"frequency_cm-1": 206, "symmetry": "Bg", "relative_intensity": null, "raman_active": true, "kinetic_energy": "Na 85%, O 15%"}, {"frequency_cm-1": 207, "symmetry": "Au (∥ b)", "relative_intensity": 5, "raman_active": false, "kinetic_energy": "Na 52%, O 23%"}, {"frequency_cm-1": 209, "symmetry": "Bu (⊥ b)", "relative_intensity": 4, "raman_active": false, "kinetic_energy": "Na 55%, O 28%"}, {"frequency_cm-1": 221, "symmetry": "Au (∥ b)", "relative_intensity": 7, "raman_active": false, "kinetic_energy": "Sn 33%, O 29%, Na 20%"}, {"frequency_cm-1": 228, "symmetry": "Au (∥ b)", "relative_intensity": 0, "raman_active": false, "kinetic_energy": "O 74%, Na 16%"}, {"frequency_cm-1": 232, "symmetry": "Bg", "relative_intensity": null, "raman_active": true, "kinetic_energy": "Na 95%"}, {"frequency_cm-1": 235, "symmetry": "Bu (⊥ b)", "relative_intensity": 31, "raman_active": false, "kinetic_energy": "Sn 48%, O 40%"}, {"frequency_cm-1": 236, "symmetry": "Ag", "relative_intensity": null, "raman_active": true, "kinetic_energy": "O 74%, Na 26%"}, {"frequency_cm-1": 236, "symmetry": "Bu (⊥ b)", "relative_intensity": 25, "raman_active": false, "kinetic_energy": "Sn 47%, O 38%"}, {"frequency_cm-1": 241, "symmetry": "Au (∥ b)", "relative_intensity": 20, "raman_active": false, "kinetic_energy": "O 69%, Sn 25%"}, {"frequency_cm-1": 252, "symmetry": "Ag", "relative_intensity": null, "raman_active": true, "kinetic_energy": "Na 84%, O 16%"}, {"frequency_cm-1": 267, "symmetry": "Bu (⊥ b)", "relative_intensity": 4, "raman_active": false, "kinetic_energy": "O 36%, Na 33%, Sn 20%"}, {"frequency_cm-1": 273, "symmetry": "Au (∥ b)", "relative_intensity": 4, "raman_active": false, "kinetic_energy": "O 52%, Sn 25%, Te 22%"}, {"frequency_cm-1": 291, "symmetry": "Bu (⊥ b)", "relative_intensity": 3, "raman_active": false, "kinetic_energy": "O 44%, Te 28%, Na 21%"}, {"frequency_cm-1": 292, "symmetry": "Bu (⊥ b)", "relative_intensity": 6, "raman_active": false, "kinetic_energy": "O 55%, Te 27%"}, {"frequency_cm-1": 293, "symmetry": "Ag", "relative_intensity": null, "raman_active": true, "kinetic_energy": "O 85%"}, {"frequency_cm-1": 308, "symmetry": "Au (∥ b)", "relative_intensity": 7, "raman_active": false, "kinetic_energy": "Na 42%, O 25%, Te 17%"}, {"frequency_cm-1": 317, "symmetry": "Bg", "relative_intensity": null, "raman_active": true, "kinetic_energy": "O 85%, Na 15%"}, {"frequency_cm-1": 337, "symmetry": "Au (∥ b)", "relative_intensity": 31, "raman_active": false, "kinetic_energy": "O 60%, Te 35%"}, {"frequency_cm-1": 340, "symmetry": "Ag", "relative_intensity": null, "raman_active": true, "kinetic_energy": "O 96%"}, {"frequency_cm-1": 376, "symmetry": "Au (∥ b)", "relative_intensity": 2, "raman_active": false, "kinetic_energy": "O 67%, Te 18%"}, {"frequency_cm-1": 376, "symmetry": "Bu (⊥ b)", "relative_intensity": 15, "raman_active": false, "kinetic_energy": "O 71%, Te 15%"}, {"frequency_cm-1": 384, "symmetry": "Bu (⊥ b)", "relative_intensity": 16, "raman_active": false, "kinetic_energy": "O 71%, Te 18%"}, {"frequency_cm-1": 389, "symmetry": "Bg", "relative_intensity": null, "raman_active": true, "kinetic_energy": "O 98%"}, {"frequency_cm-1": 396, "symmetry": "Bu (⊥ b)", "relative_intensity": 45, "raman_active": false, "kinetic_energy": "O 64%, Te 27%"}, {"frequency_cm-1": 405, "symmetry": "Bu (⊥ b)", "relative_intensity": 27, "raman_active": false, "kinetic_energy": "O 64%, Te 25%"}, {"frequency_cm-1": 408, "symmetry": "Bg", "relative_intensity": null, "raman_active": true, "kinetic_energy": "O 97%"}, {"frequency_cm-1": 442, "symmetry": "Au (∥ b)", "relative_intensity": 0, "raman_active": false, "kinetic_energy": "O 72%, Te 19%"}, {"frequency_cm-1": 445, "symmetry": "Ag", "relative_intensity": null, "raman_active": true, "kinetic_energy": "O 100%"}, {"frequency_cm-1": 452, "symmetry": "Ag", "relative_intensity": null, "raman_active": true, "kinetic_energy": "O 99%"}, {"frequency_cm-1": 464, "symmetry": "Bg", "relative_intensity": null, "raman_active": true, "kinetic_energy": "O 99%"}, {"frequency_cm-1": 479, "symmetry": "Au (∥ b)", "relative_intensity": 5, "raman_active": false, "kinetic_energy": "O 74%, Te 16%"}, {"frequency_cm-1": 583, "symmetry": "Ag", "relative_intensity": null, "raman_active": true, "kinetic_energy": "O 100%", "motion": "stretches Te–O and Sn–O"}, {"frequency_cm-1": 583, "symmetry": "Bg", "relative_intensity": null, "raman_active": true, "kinetic_energy": "O 100%", "motion": "stretches Te–O and Sn–O"}, {"frequency_cm-1": 588, "symmetry": "Ag", "relative_intensity": null, "raman_active": true, "kinetic_energy": "O 100%", "motion": "stretches Te–O and Sn–O"}, {"frequency_cm-1": 687, "symmetry": "Bu (⊥ b)", "relative_intensity": 5, "raman_active": false, "kinetic_energy": "O 93%", "motion": "stretches Te–O and Sn–O"}, {"frequency_cm-1": 688, "symmetry": "Au (∥ b)", "relative_intensity": 100, "raman_active": false, "kinetic_energy": "O 94%", "motion": "stretches Te–O and Sn–O"}, {"frequency_cm-1": 691, "symmetry": "Au (∥ b)", "relative_intensity": 0, "raman_active": false, "kinetic_energy": "O 93%", "motion": "stretches Te–O and Sn–O"}, {"frequency_cm-1": 696, "symmetry": "Bu (⊥ b)", "relative_intensity": 87, "raman_active": false, "kinetic_energy": "O 94%", "motion": "stretches Te–O and Sn–O"}, {"frequency_cm-1": 701, "symmetry": "Au (∥ b)", "relative_intensity": 0, "raman_active": false, "kinetic_energy": "O 94%", "motion": "stretches Te–O and Sn–O"}, {"frequency_cm-1": 708, "symmetry": "Bu (⊥ b)", "relative_intensity": 83, "raman_active": false, "kinetic_energy": "O 95%", "motion": "stretches Te–O and Sn–O"}, {"frequency_cm-1": 769, "symmetry": "Bg", "relative_intensity": null, "raman_active": true, "kinetic_energy": "O 99%", "motion": "stretches Te–O and Sn–O"}, {"frequency_cm-1": 794, "symmetry": "Bg", "relative_intensity": null, "raman_active": true, "kinetic_energy": "O 100%", "motion": "stretches Te–O and Sn–O"}, {"frequency_cm-1": 806, "symmetry": "Ag", "relative_intensity": null, "raman_active": true, "kinetic_energy": "O 100%", "motion": "stretches Te–O and Sn–O"}]}, "ground_state": {"method": "r²SCAN", "program": "dft", "energy_above_hull_meV_per_atom": 43, "magnetic_order": "none"}, "notes_on_the_results": {"notes": ["The second strongest line, at 696 cm⁻¹, is 87% as strong as the strongest, so a small error could make them change places.", "The Born charges, as means over directions and each element's atoms, are 1.07 for Na, 4.61 for Sn, 5.44 for Te and −2.03 for O. A line's dipole needn't follow from the mean Born charges, since their principal values run from −3.30 to −1.35 for O.", "The remaining notes are on the crystal's structure and ground state.", "The crystal lies 43 meV per atom above another structure of this formula, one from our own calculations in space group R3."]}, "run_times": {"this_property": ["r²SCAN DFPT Γ-point phonons, permittivity and Born charges with their ground state (20 atoms, 72 k-points, further k-points of its own for the field's response): 78 s on 16 vCPUs (Intel Xeon)."]}}